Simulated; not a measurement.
{"formula": "C13H12Cl3N3Zn", "space_group": "P-1", "property": "orbital make-up of the electronic states", "method": {"name": "r²SCAN+rVV10, with Löwdin's projections of the states", "program": "our DFT code", "known_error": "In our tests on 61 crystals, our DFT code and VASP agreed within 0.05 eV on a centre and 1 point on a share nine times in ten, but another choice of orbitals often changes a share by 10 to 60% of itself, and typically moves a centre by 0.1 eV, or by 0.3 for an early metal's d and 0.7 for a metal's p."}, "notes": ["Our DFT code projects the states on free atoms' orbitals, made orthogonal by Löwdin's method, and our own script averages over energy, so counts and shares are approximate.", "A shell's centre is the mean energy of the middle 80% of its filled states, over all its element's atoms, and its marks are the means around their 10% and 90% points. Its count includes its share of the bonds, so a formally empty shell has one too.", "In our tests against measurement (in arXiv:1505.05245 and arXiv:2007.11150), r²SCAN put the d states of Zn and Cd 1.6 to 3.2 eV too high.", "Energies are from the valence-band top, and states are counted down to −12 eV, or −17 for Zn 3d. A shell may have gaps between its marks, so its centre is a mean and needn't be a level. Weight in a distant band can pull a mark far out, and the centre too.", "The shares of the highest filled and the lowest empty state are means over any states that are degenerate with them. Those within 0.3 eV can differ, since a flatter band nearby can outweigh that state.", "The rest of the states lies in shells that aren't named, such as most elements' outer s, or in no orbital, as between the atoms. Most metals' empty p shells aren't projected on, so their neighbours' counts and shares take in part of that weight."], "caution": "Some of these results are doubtful; see the notes after them.", "values": {"filled_shells": {"N 2p": {"electrons_per_atom": 3.9, "centre_eV": -6.36, "lower_mark_eV": -10.2, "upper_mark_eV": -1.3}, "H 1s": {"electrons_per_atom": 0.6, "centre_eV": -6.72, "lower_mark_eV": -10.2, "upper_mark_eV": -3.9}, "Zn 3d": {"electrons_per_atom": 10.0, "centre_eV": -5.92, "lower_mark_eV": -6.3, "upper_mark_eV": -4.5}, "C 2p": {"electrons_per_atom": 2.7, "centre_eV": -5.36, "lower_mark_eV": -9.9, "upper_mark_eV": -1.4}, "Cl 3p": {"electrons_per_atom": 5.7, "centre_eV": -2.26, "lower_mark_eV": -4.3, "upper_mark_eV": -1.5}}, "shares_within_0.3_eV_of_the_valence_band_top_percent": {"C 2p": 61, "N 2p": 36, "Cl 3p": 1, "the rest": 1}, "shares_within_0.3_eV_of_the_conduction_band_bottom_percent": {"C 2p": 81, "N 2p": 15, "the rest": 3}, "shares_of_the_highest_filled_state_percent": {"C 2p": 71, "N 2p": 26, "Cl 3p": 2, "the rest": 1}, "shares_of_the_lowest_empty_state_percent": {"C 2p": 81, "N 2p": 15, "the rest": 3}}, "structure": {"cell": {"a": 6.56, "b": 9.527, "c": 12.057, "alpha": 85.92, "beta": 75.62, "gamma": 75.28}, "sites": [["N", "2i", 0.1965, 0.3267, 0.2871], ["N", "2i", 0.2481, 0.9541, 0.6324], ["N", "2i", 0.2361, 0.6231, 0.9521], ["H", "2i", 0.1664, 0.575, 0.1735], ["H", "2i", 0.2069, 0.2278, 0.3249], ["H", "2i", 0.1934, 0.7114, 0.0045], ["H", "2i", 0.206, 0.8781, 0.8515], ["H", "2i", 0.1439, 0.4149, 0.338], ["H", "2i", 0.2764, 0.9535, 0.545], ["H", "2i", 0.3067, 0.1094, 0.1441], ["H", "2i", 0.3303, 0.7133, 0.5124], ["H", "2i", 0.3607, 0.9995, 0.6516], ["H", "2i", 0.3754, 0.1312, 0.9346], ["H", "2i", 0.388, 0.2917, 0.759], ["H", "2i", 0.3781, 0.4621, 0.5891], ["Zn", "2i", 0.0373, 0.8849, 0.3114], ["C", "2i", 0.2138, 0.4786, 0.1214], ["C", "2i", 0.2471, 0.7876, 0.7938], ["C", "2i", 0.2338, 0.3414, 0.1731], ["C", "2i", 0.2537, 0.4905, 0.0033], ["C", "2i", 0.2716, 0.8097, 0.6775], ["C", "2i", 0.2692, 0.6461, 0.8374], ["C", "2i", 0.2951, 0.2149, 0.1027], ["C", "2i", 0.3184, 0.6921, 0.6029], ["C", "2i", 0.3137, 0.3655, 0.9313], ["C", "2i", 0.323, 0.5251, 0.7641], ["C", "2i", 0.3323, 0.2271, 0.9869], ["C", "2i", 0.3458, 0.3855, 0.8139], ["C", "2i", 0.3453, 0.5528, 0.6456], ["Cl", "2i", 0.0283, 0.3134, 0.5934], ["Cl", "2i", 0.0947, 0.885, 0.1209], ["Cl", "2i", 0.3075, 0.9649, 0.3543]], "relaxed_in": "r²SCAN+rVV10", "starting_structure": "a measured one from the Crystallography Open Database"}, "ground_state": {"method": "r²SCAN+rVV10", "program": "our DFT code", "energy_above_hull_meV_per_atom": 152, "magnetic_order": "none"}, "notes_on_the_results": {"notes": ["What a shell has below the lowest energy that is counted, as in the 2s bands of N, O and F, is left out, so its count can be short. That limit may run through a band here, so the marks and centres of N 2p and H 1s may depend on it.", "The remaining notes are on the crystal's structure and ground state.", "In our tests on crystals of molecules, so narrow a gap in r²SCAN+rVV10 was typically 25 to 40% narrower than HSE06's, which may itself be too narrow."]}, "run_times": {"this_property": ["Our DFT code, r²SCAN+rVV10 single point with density of states (64 atoms, 36 k-points, 270-point k-mesh for the density of states): 7.8 min on 16 vCPUs (Intel Xeon)."]}}